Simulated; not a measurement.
{"material": "amorphous SiO₂/largely crystalline HfO₂ with an oxide layer of 50% Al and 50% Ti, at 3.6×10¹⁴ cations/cm²", "family": "thinner and thicker dipole layers between amorphous silica and largely crystalline hafnia", "design": {"dopant": "Al", "codopant": "Ti", "share": 50, "cations": 4}, "added_cations_1e14_per_cm2": {"Al": 1.81, "Ti": 1.81}, "method": "Learned potentials made this structure. NEP89 quenched the two films, and PET-MAD relaxed them, and then, with every mass set to 25 u, melted the middle of the stack at 5000 K, held it at 3200 K for 4.5 ps, cooled it to 1400 K in 9 ps and then to 100 K, and relaxed it. r²SCAN at 500 eV (PAW, Γ point, dipole correction) then relaxed it for up to 12 steps, towards 0.12 eV/Å. Atoms tagged 0 stayed where the potentials put them, and those tagged 2 moved as one body. The undoped stacks' and crystalline oxides' values were calculated beforehand in the DFT code, with the same PAW files. A threshold shift is the vacuum step of a blank, which is the same stack with a layer of HfO₂, less this stack's. The blank's layer has as many cations as this one. What HSE06 adds to the blank is taken from a blank with eight. No cell was tested for whether bonds still join the silica to the hafnia.", "check_against_measurements": "At this dose the method failed its check. With La, Al and Y, mean shifts from the blank were 0.165 V off, where predicting no shift gives 0.166, though the three came out in the measured order. From the stack with no layer, which wasn't the check's zero, they were 0.05 V off. The measured values were interpolated or scaled from other doses, and the other elements and quantities are unchecked at this one. Measured with Al alone, in other stacks: +40 mV for each 10¹⁴/cm² (Suarez-Segovia et al., IEEE Electron Device Letters), and +0.12 V for 0.56 nm of its oxide (Zheng et al., IEEE Transactions on Electron Devices, 2022). Measured with Ti alone, in other stacks: about +0.25 V for 1 nm of its oxide (Maeng et al., Applied Physics Letters 96, 082905, 2010).", "limits": "There is no silicon channel, gate metal or fixed charge, and the layer was put at the interface by hand. The potentials have no explicit long-range electrostatics. PET-MAD's energies favour large dipoles more than r²SCAN's do, so it probably exaggerates differences between layers. The slab's free faces can set its gap. The melt's height is fixed by an assumed volume for each oxide, which the added thickness mostly repeats.", "note": "This is one small glass. Its step scatters from glass to glass by 0.6 to 1.2 V, depending on the layer, so only the mean of many is a prediction. A state's shares are as the DFT code divides it among the atoms, and another division would give other shares.", "zero_of_the_shifts": "The blank only adds HfO₂ to HfO₂, which should shift nothing, yet its vacuum step lies 0.21 ± 0.05 V from that of the stack with no layer, for an unknown cause. So the zero of these shifts is unsure by about that much, and those from the blank were mostly more negative than the measured ones.", "threshold_shift_of_all_cells_V": {"mean": 0.027, "standard_error": 0.071, "cells": 127, "mean_from_the_stack_with_no_layer": 0.244}, "r2SCAN": {"vacuum_step_hafnia_less_silica_eV": -0.853, "slab_gap_eV": 3.026, "highest_filled_state_shares": {"O": 0.95, "Si": 0.0, "Hf": 0.04, "Ti": 0.0, "Al": 0.01}, "lowest_empty_state_shares": {"O": 0.2, "Si": 0.02, "Hf": 0.0, "Ti": 0.77, "Al": 0.0}, "threshold_shift_V": 0.561, "largest_force_left_eV_per_angstrom": 0.082, "dopants": {"Al": {"effective_coordination_number": 3.91, "oxygen_bond_angstrom": 1.782, "share_of_its_oxygens_on_Si": 0.0, "share_of_its_oxygens_on_Hf": 0.88}, "Ti": {"effective_coordination_number": 3.31, "oxygen_bond_angstrom": 1.799, "share_of_its_oxygens_on_Si": 0.43, "share_of_its_oxygens_on_Hf": 0.43}}, "Si_O_Si_bridges": 46, "oxygens_on_one_Si": 4, "O_O_bonds": 0}, "structure_from_the_learned_potentials": {"cell_angstrom": [10.5, 10.5, 28.0], "elements": "O O O O Si O O Si O Si O Si O O O O O Si Si O O Si Si Si O Si O O O Si O O O Si Si O O O Si O Si O O Si O Si O O Si O O O O O Si O O O O O O Si O Si Si O O O Si O O Si O O Hf O O O O O Hf O Hf Hf O O O Hf Hf O Hf Hf O O Hf Hf O O O O O O O O O Hf O O Hf Hf O O O O O O O Hf O O O Hf Hf Hf O Hf Hf O O O Hf O O O Hf O O O Hf O Hf O Hf O Ti O O O Al Ti O Al O O O", "tags": "11101010110011101010101001111111010100000111000000000001100111001111000111221212221211212222211111112212122121221211212111211122221221122111212211111111111", "positions_angstrom": [[2.603, 4.778, 11.621], [8.431, 6.422, 11.981], [9.795, 1.68, 12.283], [5.884, 2.443, 5.756], [0.751, 1.118, 11.793], [0.564, 1.267, 5.67], [7.031, 1.796, 12.102], [8.22, 1.629, 8.556], [8.774, 5.866, 9.48], [5.11, 7.474, 12.286], [4.979, 0.571, 7.521], [3.121, 4.092, 7.938], [4.61, 0.769, 12.274], [0.396, 8.739, 10.074], [1.12, 7.239, 12.109], [8.508, 2.124, 5.516], [7.819, 8.17, 10.038], [9.2, 8.319, 6.133], [1.584, 8.038, 9.224], [8.0, 7.351, 5.527], [5.612, 1.064, 9.987], [5.835, 0.018, 8.774], [7.992, 7.941, 11.651], [1.862, 1.843, 9.033], [3.276, 1.653, 5.887], [4.382, 7.896, 9.315], [8.599, 1.909, 10.044], [2.04, 1.707, 12.594], [0.082, 4.981, 11.162], [1.418, 5.864, 11.204], [8.32, 3.936, 11.531], [1.626, 6.476, 9.696], [7.012, 6.582, 7.804], [9.008, 5.286, 10.989], [3.934, 6.487, 6.425], [3.005, 8.69, 9.673], [9.583, 1.3, 7.752], [5.411, 6.386, 5.731], [4.66, 1.943, 6.705], [0.157, 7.94, 5.484], [6.974, 6.236, 6.202], [1.12, 10.0, 12.241], [3.003, 2.366, 10.09], [8.462, 2.332, 11.574], [1.915, 0.639, 7.941], [9.534, 1.0, 6.149], [1.792, 3.168, 8.07], [2.84, 7.321, 5.566], [8.152, 7.243, 8.764], [7.395, 0.229, 8.368], [2.162, 9.77, 5.68], [4.149, 7.168, 7.867], [7.429, 4.682, 5.884], [3.195, 5.057, 6.65], [1.643, 8.293, 6.063], [4.915, 3.295, 11.38], [4.81, 7.114, 10.681], [9.048, 9.944, 5.882], [7.467, 2.858, 7.798], [6.574, 8.257, 12.338], [3.573, 4.776, 9.341], [5.553, 1.771, 11.433], [4.41, 3.12, 7.794], [1.981, 0.748, 6.296], [3.549, 3.815, 10.653], [0.8, 1.316, 10.176], [5.52, 8.998, 9.05], [10.494, 0.319, 17.758], [7.337, 3.072, 6.19], [9.196, 7.953, 7.736], [1.437, 8.235, 7.66], [0.345, 8.631, 11.698], [1.065, 1.614, 15.19], [0.391, 8.624, 18.904], [2.13, 0.562, 22.088], [0.378, 6.961, 22.513], [2.542, 6.477, 17.94], [2.134, 9.809, 20.504], [7.596, 0.492, 17.934], [5.631, 9.816, 20.501], [9.129, 0.564, 22.086], [5.631, 7.289, 20.702], [9.04, 9.648, 18.398], [5.63, 0.566, 22.085], [6.596, 1.703, 15.08], [6.022, 3.943, 16.539], [5.63, 2.039, 20.695], [2.131, 2.912, 14.253], [7.382, 8.403, 20.984], [7.381, 4.521, 22.458], [5.63, 5.816, 22.09], [0.382, 3.149, 20.986], [3.882, 4.52, 22.461], [5.265, 6.54, 17.875], [7.125, 7.27, 17.048], [7.207, 2.226, 16.837], [9.664, 5.502, 16.443], [1.202, 6.735, 15.498], [7.627, 5.799, 18.3], [0.278, 5.794, 18.65], [0.38, 4.519, 22.458], [9.131, 7.284, 20.692], [2.347, 1.325, 17.816], [7.384, 6.963, 22.512], [7.234, 8.613, 18.847], [7.381, 3.153, 20.984], [2.13, 7.282, 20.698], [9.051, 8.192, 16.981], [3.879, 8.401, 20.988], [9.21, 4.525, 18.218], [7.381, 9.771, 22.46], [0.379, 9.768, 22.455], [7.326, 3.309, 18.82], [2.131, 2.032, 20.697], [4.002, 6.153, 15.51], [3.753, 0.38, 14.706], [3.878, 6.962, 22.516], [5.739, 4.67, 18.382], [9.132, 2.035, 20.697], [9.154, 2.86, 16.885], [3.902, 3.812, 18.796], [2.071, 4.625, 18.404], [3.88, 3.152, 20.986], [3.768, 7.614, 16.882], [0.869, 4.325, 13.912], [1.974, 10.016, 18.366], [2.13, 5.812, 22.09], [5.63, 4.567, 20.503], [3.88, 1.712, 22.512], [3.882, 9.77, 22.462], [0.637, 2.068, 17.031], [7.379, 1.713, 22.51], [9.128, 9.812, 20.502], [2.066, 8.802, 16.801], [5.693, 10.049, 18.236], [9.131, 4.561, 20.5], [0.38, 1.71, 22.516], [0.44, 3.27, 18.844], [0.452, 7.237, 17.212], [3.877, 9.059, 18.712], [9.13, 5.815, 22.084], [9.292, 8.808, 12.152], [0.381, 8.398, 20.984], [2.133, 4.561, 20.505], [5.317, 5.262, 14.823], [4.015, 8.591, 12.833], [4.092, 3.155, 14.756], [5.2, 1.181, 17.171], [4.871, 1.64, 15.401], [3.376, 10.319, 13.098], [5.175, 6.078, 13.105], [0.551, 5.145, 15.384], [6.696, 6.283, 15.38], [1.551, 3.978, 16.476], [5.625, 8.764, 16.696]]}, "structure_after_r2SCAN": {"cell_angstrom": [10.5, 10.5, 28.0], "elements": "O O O O Si O O Si O Si O Si O O O O O Si Si O O Si Si Si O Si O O O Si O O O Si Si O O O Si O Si O O Si O Si O O Si O O O O O Si O O O O O O Si O Si Si O O O Si O O Si O O Hf O O O O O Hf O Hf Hf O O O Hf Hf O Hf Hf O O Hf Hf O O O O O O O O O Hf O O Hf Hf O O O O O O O Hf O O O Hf Hf Hf O Hf Hf O O O Hf O O O Hf O O O Hf O Hf O Hf O Ti O O O Al Ti O Al O O O", "tags": "11101010110011101010101001111111010100000111000000000001100111001111000111221212221211212222211111112212122121221211212111211122221221122111212211111111111", "positions_angstrom": [[2.505, 4.765, 11.649], [8.314, 6.486, 11.966], [9.701, 1.747, 12.267], [5.884, 2.443, 5.756], [0.639, 1.179, 11.754], [0.564, 1.267, 5.67], [6.964, 1.844, 12.109], [8.22, 1.629, 8.556], [8.765, 5.887, 9.485], [4.982, 7.743, 12.23], [4.979, 0.571, 7.521], [3.121, 4.092, 7.938], [4.474, 1.059, 12.379], [0.361, 8.788, 10.055], [1.072, 7.328, 12.104], [8.508, 2.124, 5.516], [7.795, 8.2, 10.003], [9.2, 8.319, 6.133], [1.565, 8.084, 9.232], [8.0, 7.351, 5.527], [5.562, 1.003, 10.04], [5.835, 0.018, 8.774], [7.913, 8.016, 11.624], [1.862, 1.843, 9.033], [3.276, 1.653, 5.887], [4.345, 7.948, 9.283], [8.539, 1.947, 10.044], [1.83, 1.852, 12.608], [0.023, 5.045, 11.165], [1.357, 5.932, 11.243], [8.26, 3.99, 11.522], [1.624, 6.532, 9.739], [7.012, 6.582, 7.804], [8.945, 5.347, 11.01], [3.934, 6.487, 6.425], [2.982, 8.774, 9.618], [9.583, 1.3, 7.752], [5.411, 6.386, 5.731], [4.66, 1.943, 6.705], [0.157, 7.94, 5.484], [6.974, 6.236, 6.202], [1.021, 10.092, 12.206], [2.974, 2.376, 10.117], [8.372, 2.392, 11.563], [1.915, 0.639, 7.941], [9.534, 1.0, 6.149], [1.792, 3.168, 8.07], [2.84, 7.321, 5.566], [8.152, 7.243, 8.764], [7.395, 0.229, 8.368], [2.162, 9.77, 5.68], [4.149, 7.168, 7.867], [7.429, 4.682, 5.884], [3.195, 5.057, 6.65], [1.643, 8.293, 6.063], [4.926, 3.387, 11.282], [4.728, 7.207, 10.673], [9.048, 9.944, 5.882], [7.467, 2.858, 7.798], [6.495, 8.421, 12.261], [3.518, 4.795, 9.343], [5.493, 1.842, 11.427], [4.41, 3.12, 7.794], [1.981, 0.748, 6.296], [3.502, 3.847, 10.658], [0.744, 1.363, 10.141], [5.522, 8.995, 8.994], [9.825, 1.27, 17.751], [7.337, 3.072, 6.19], [9.196, 7.953, 7.736], [1.437, 8.235, 7.66], [0.282, 8.699, 11.681], [0.356, 2.448, 15.109], [-0.278, 9.538, 18.876], [1.442, 1.525, 22.074], [-0.31, 7.924, 22.498], [1.9, 7.382, 17.892], [1.446, 10.772, 20.49], [6.929, 1.4, 17.937], [4.943, 10.779, 20.487], [8.441, 1.526, 22.072], [4.943, 8.252, 20.687], [8.408, 10.579, 18.382], [4.942, 1.529, 22.071], [5.956, 2.386, 15.124], [5.368, 4.887, 16.442], [4.942, 3.002, 20.681], [1.54, 3.433, 13.976], [6.694, 9.366, 20.97], [6.693, 5.483, 22.444], [4.942, 6.778, 22.075], [-0.306, 4.111, 20.972], [3.194, 5.482, 22.447], [4.616, 7.431, 17.84], [6.493, 8.245, 17.099], [6.545, 3.091, 16.821], [9.178, 6.371, 16.345], [0.722, 7.616, 15.458], [6.982, 6.686, 18.233], [-0.392, 6.739, 18.619], [-0.308, 5.481, 22.444], [8.443, 8.247, 20.678], [1.675, 2.233, 17.782], [6.696, 7.926, 22.497], [6.59, 9.535, 18.855], [6.693, 4.116, 20.97], [1.442, 8.244, 20.684], [8.413, 9.112, 16.973], [3.191, 9.364, 20.974], [8.585, 5.447, 18.132], [6.693, 10.733, 22.445], [-0.309, 10.731, 22.441], [6.614, 4.213, 18.773], [1.443, 2.994, 20.683], [3.546, 7.198, 15.384], [3.446, 0.542, 14.752], [3.19, 7.924, 22.502], [5.064, 5.575, 18.366], [8.444, 2.997, 20.683], [8.473, 3.755, 16.836], [3.24, 4.733, 18.789], [1.405, 5.553, 18.407], [3.192, 4.115, 20.972], [3.105, 8.528, 16.823], [0.55, 5.118, 13.874], [1.295, 10.928, 18.346], [1.442, 6.775, 22.076], [4.942, 5.53, 20.489], [3.192, 2.674, 22.498], [3.194, 10.733, 22.447], [0.009, 2.988, 16.959], [6.691, 2.676, 22.496], [8.44, 10.775, 20.487], [1.392, 9.725, 16.778], [5.025, 10.932, 18.285], [8.443, 5.524, 20.486], [-0.308, 2.672, 22.502], [-0.252, 4.196, 18.822], [-0.176, 8.129, 17.131], [3.192, 9.96, 18.708], [8.442, 6.777, 22.07], [9.228, 8.863, 12.118], [-0.307, 9.361, 20.969], [1.445, 5.523, 20.491], [4.959, 6.222, 14.995], [3.906, 8.902, 12.675], [3.271, 3.393, 14.793], [4.508, 2.014, 17.209], [4.246, 2.08, 15.416], [3.204, 10.578, 13.098], [4.933, 6.411, 13.136], [0.146, 5.984, 15.32], [6.28, 7.335, 15.353], [0.936, 4.866, 16.54], [4.982, 9.674, 16.731]]}, "run_times": ["melt and quench of 2 cells with the learned potential PET-MAD, 64 runs (155 atoms): 1,878 to 4,129 s each on 4 vCPUs (AMD EPYC, Intel Xeon).", "r²SCAN relaxation, 128 runs (155 atoms): 105 to 705 s each on 16 vCPUs (AMD EPYC, Intel Xeon).", "HSE06 single point, 4 runs (155 atoms): 358 to 824 s each on 16 vCPUs (AMD EPYC, Intel Xeon)."]}